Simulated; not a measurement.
{"formula": "CrPS", "space_group": "P2_13", "property": "magnetic ground state among collinear orders", "method": {"name": "r²SCAN", "program": "dft", "known_error": "On insulators without a U in our tests, it told rightly whether a magnet has a net moment or is an antiferromagnet in 124 of 135, missed measured ordered moments by 0.4 μB on average, and gave an order to 9 of 22 that really have none. Its competing phases and elements may have used any of our builds. Put on one zero, their energies agreed within 0.13 meV per atom in nine of ten, but about one magnetic run in fifty ended in another state."}, "notes": ["The moments are spins alone, and a site's is that within a sphere whose radius is about 0.4 of its atom's shortest bond."], "caution": "Some of these results are doubtful; see the notes after them.", "structure": {"cell": {"a": 5.815}, "sites": [["Cr", "4a", 0.0014, 0.0014, 0.0014], ["P", "4a", 0.6078, 0.6078, 0.6078], ["S", "4a", 0.3942, 0.3942, 0.3942]], "relaxed_in": "r²SCAN", "starting_structure": "a calculated one from the Alexandria database"}, "values": {"magnetic_order": "ferromagnetic", "kind_of_order_is_decided_in_this_method": true, "net_moment_μB_per_formula_unit": 3.0, "magnetisation_T": 0.71, "site_moments_μB": {"Cr": 2.81, "P": -0.11, "S": -0.04}, "list_of_orders": [{"order": "parallel spins", "energy_meV_per_magnetic_atom": 0}, {"order": "spins opposed in 1/4 of the Cr–Cr pairs at 4.10 Å, 1/4 at 4.12 Å and half at 5.81 Å", "energy_meV_per_magnetic_atom": 49}, {"order": "spins opposed in 1/3 of the Cr–Cr pairs at 4.10 Å, 1/3 at 4.12 Å and 1/3 at 5.81 Å", "energy_meV_per_magnetic_atom": 60}, {"order": "spins opposed in 1/3 of the Cr–Cr pairs at 4.10 Å, 2/3 at 4.12 Å and 1/3 at 5.81 Å", "energy_meV_per_magnetic_atom": 78}]}, "ground_state": {"method": "r²SCAN", "program": "dft", "energy_above_hull_meV_per_atom": 76}, "notes_on_the_results": {"notes": ["By their coarse meshes of k-points, the list's energies can be several meV off.", "This is the lowest state found from ten collinear starts. The list's distances and energies, per Cr, are from rougher runs with fewer k-points, on the structure relaxed from parallel spins. With the two compared states relaxed and with the full k-points, the best other state of short period (spins opposed in half of the pairs at 4.10 Å, half at 4.12 Å and all at 5.81 Å) lies 95 meV per Cr higher. An order that turns over less often, as with two layers up and two down, or unevenly, as with one spin in four, lies closer to parallel spins, at +49 meV per Cr in the rougher runs, but isn't counted as the best other state. At least one more order whose period is longer than the shortest in its direction lies closer too, and isn't counted either. The list leaves out further states, from +80 up.", "Without a U, the gap in r²SCAN of a compound with moments on an open d shell can be several times too narrow."]}}